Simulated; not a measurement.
{"formula": "Pt2Te3", "space_group": "R-3m", "property": "core-level shift in X-ray photoemission", "of": {"line": "Pt 4f", "reference": "platinum, in space group 225"}, "method": {"name": "r²SCAN without spin–orbit coupling, with a core electron lifted to the Fermi level on one atom in a supercell of 80 atoms, and the valence electrons relaxed (ΔSCF). Our own script subtracts the reference crystal's result", "program": "VASP 6.6.1", "known_error": "In our tests on 43 lines of metals it missed the measured shifts by 0.3 eV on average, and Pd's and Pt's in intermetallics were about 0.6 too high."}, "notes": ["The sites of Pt are numbered as the structure lists them, and a value without a site is the mean over its atoms.", "A positive shift is a higher binding energy than the reference's. The initial-state part is from the level's depth in the ground state, and the screening part is positive where the hole is screened less well than in the reference. Satellites, vibrations and surfaces are left out.", "The level's depth is from the crystal's own cell, and the screening part from two runs of the supercell with the same settings, with the hole and without. There the hole's atom is a species of its own, and the others may have softer PAW files.", "The reference was calculated at its measured structure."], "values": {"binding_energy_from_the_fermi_level_eV": 72.15, "binding_energy_shift_eV": 1.08, "initial_state_part_eV": 0.43, "screening_part_eV": 0.65, "binding_energy_from_the_fermi_level_by_site_eV": {"Pt1": 72.56, "Pt2": 71.74}, "binding_energy_shift_by_site_eV": {"Pt1": 1.49, "Pt2": 0.67}, "initial_state_part_by_site_eV": {"Pt1": 0.85, "Pt2": 0.0}, "screening_part_by_site_eV": {"Pt1": 0.63, "Pt2": 0.67}, "counted_from": "the Fermi level", "reference_counted_from": "the Fermi level"}, "structure": {"cell": {"a": 4.012, "c": 51.682}, "sites": [["Pt", "6c", 0, 0, 0.0514], ["Pt", "6c", 0, 0, 0.1526], ["Te", "6c", 0, 0, 0.255], ["Te", "6c", 0, 0, 0.3585], ["Te", "6c", 0, 0, 0.4626]], "relaxed_in": "r²SCAN+rVV10", "starting_structure": "a calculated one from the Materials Project"}, "ground_state": {"method": "r²SCAN+rVV10", "program": "our DFT code", "energy_above_hull_meV_per_atom": 0, "magnetic_order": "none"}, "notes_on_the_results": {"notes": ["The remaining notes are on the crystal's structure and ground state.", "The crystal's relaxation began in space group C2/m with 10 atoms in the primitive cell, and ended within 0.03 Å of the higher symmetry of space group R-3m."]}, "run_times": {"this_property": ["VASP, r²SCAN ground state with its core levels, 2 runs: 17 s (1 atom, 24×24×24 k-mesh) and 3.6 min (10 atoms, 384 k-points) on 16 vCPUs (AMD EPYC).", "VASP, r²SCAN ΔSCF core-level binding energy from a ground state and a core-hole run, 3 runs: from 4.8 min (27 atoms, 4×4×4 k-mesh) to 34 min (80 atoms, 16 k-points) on 16 vCPUs (AMD EPYC), summing to 72 min.", "Together these used 20 vCPU-hours.", "Its runs, timed or not, include those on its reference."]}}